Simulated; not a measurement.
{"formula": "K2NaMoO4", "space_group": "I-4", "property": "magnetic ordering temperature, exchange couplings and magnons", "method": {"name": "r²SCAN+U (U = 2.7 eV on Mo) fit to collinear orders' energies, with a classical Monte Carlo", "program": "The DFT code and UppASD 6.0.2", "known_error": "On oxides and fluorides with a U it was mostly too low, and came within a quarter of the measured ordering temperature for 7 of 9 in our first test but only 1 of 11 in a second, where it gave 0.1 to 2 times the measured one, and it was far too high for a ferromagnetic iodide."}, "notes": ["The couplings are from the energies of collinear orders, with the relaxed crystal held. 14 runs were made, in cells of up to 32 atoms. The k-meshes have 16 to 36 points.", "The magnons are from linear spin-wave theory without anisotropy.", "The Curie–Weiss temperature is much rougher than an ordering temperature, and can have the wrong sign where couplings compete.", "A coupling's neighbours are the number of such pairs that an atom of its first site has, on average.", "With the same couplings, quantum spins S would have mean-field and Curie–Weiss temperatures (S + 1)/S times as large as these classical ones.", "With a U the couplings and magnons may still be too strong. Classical spins order too low, which can hide that in the temperature.", "The remaining notes are on the crystal's structure and ground state.", "The gap in r²SCAN+U may be too narrow, but a U on Mo or W can also open a gap in a crystal that is really a metal.", "r²SCAN+U can choose the wrong magnetic order, or give one to a crystal that really has none.", "A U can give moments to a compound with one d electron that really has none, as it does the metal SrVO₃, and VO₂, whose ions really pair."], "structure": {"cell": {"a": 6.081, "c": 7.517}, "sites": [["K", "2a", 0, 0, 0], ["K", "2c", 0, 0.5, 0.25], ["Na", "2b", 0, 0, 0.5], ["Mo", "2d", 0, 0.5, 0.75], ["O", "8g", 0.1645, 0.287, 0.6388]], "relaxed_in": "r²SCAN+U (U = 2.7 eV on Mo)", "starting_structure": "a calculated one from the Alexandria database"}, "values": {"neel_temperature_K": 1.4, "mean_field_temperature_K": 2.8, "curie_weiss_temperature_K": -4.9, "model_keeps_the_order": true, "magnon_bandwidth_meV": 1.6, "fastest_magnon_speed_km_per_s": 0.99, "slowest_magnon_speed_km_per_s": 0.34, "mean_spins_with_what_they_induce_μB": {"Mo": 1.0}, "chief_couplings": [{"pair": "Mo–Mo", "distance_Å": 5.71, "neighbours": 8, "spins": "half opposed", "J_meV": -0.02}, {"pair": "Mo–Mo", "distance_Å": 6.08, "neighbours": 4, "spins": "opposed", "J_meV": -0.23}, {"pair": "Mo–Mo", "distance_Å": 7.52, "neighbours": 2, "spins": "parallel", "J_meV": 0.01}, {"pair": "Mo–Mo", "distance_Å": 8.6, "neighbours": 4, "spins": "parallel", "J_meV": -0.05}]}, "ground_state": {"method": "r²SCAN+U", "program": "dft", "energy_above_hull_meV_per_atom": 32, "magnetic_order": "antiferromagnetic"}, "notes_on_the_results": {"notes": ["They are fitted to E = −Σ J e·e over pairs of unit vectors, so a positive J favours parallel spins. There are 4 couplings, out to 8.6 Å, which take in those of longer bonds. The fit misses the energies by 0.00 meV per spin, where those energies span 0.99 meV per spin.", "All of one atom's couplings add up to: Mo +0.73 meV. In such a sum each counts as positive where it favours this order. In the model, parallel spins lie 0.99 meV per spin above this order, with the structure held.", "In the model this order is stable against every small turn, so no spiral, canting or other order lies lower."]}, "run_times": {"this_property": ["r²SCAN+U single point, 10 runs (spin-polarised): from 16 s (16 atoms, 36 k-points) to 46 s (32 atoms, 16 k-points) on 4 vCPUs (Intel Xeon), summing to 5.2 min.", "r²SCAN+U single point, 4 runs (32 atoms, 16 k-points, spin-polarised): 9 to 26 s each on 16 vCPUs, summing to 72 s.", "UppASD, classical Heisenberg Monte Carlo temperature scan with the model's ground state and spin waves (2 spins and 18 couplings per cell, supercells of some thousands of spins): 22 s on 16 vCPUs (AMD EPYC).", "Together these used 46 vCPU-minutes."]}}